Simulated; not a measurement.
{"formula": "YZnInTe3", "space_group": "Cmcm", "property": "orbital make-up of the electronic states", "method": {"name": "r²SCAN+rVV10, with Löwdin's projections of the states", "program": "our DFT code", "known_error": "In our tests on 61 crystals, our DFT code and VASP agreed within 0.05 eV on a centre and 1 point on a share nine times in ten, but another choice of orbitals often changes a share by 10 to 60% of itself, and typically moves a centre by 0.1 eV, or by 0.3 for an early metal's d and 0.7 for a metal's p."}, "notes": ["Our DFT code projects the states on free atoms' orbitals, made orthogonal by Löwdin's method, and our own script averages over energy, so counts and shares are approximate.", "A shell's centre is the mean energy of the middle 80% of its filled states, over all its element's atoms, and its marks are the means around their 10% and 90% points. Its count includes its share of the bonds, so a formally empty shell has one too.", "In our tests against measurement (in arXiv:1505.05245 and arXiv:2007.11150), r²SCAN put the d states of Zn and Cd 1.6 to 3.2 eV too high.", "Energies are from the valence-band top, and states are counted down to −17 eV. A shell may have gaps between its marks, so its centre is a mean and needn't be a level. Weight in a distant band can pull a mark far out, and the centre too.", "The shares of the highest filled and the lowest empty state are means over any states that are degenerate with them. Those within 0.3 eV can differ, since a flatter band nearby can outweigh that state.", "The rest of the states lies in shells that aren't named, such as most elements' outer s, or in no orbital, as between the atoms. Most metals' empty p shells aren't projected on, so their neighbours' counts and shares take in part of that weight.", "The d shell of Y is wide enough to take in part of the neighbours' states, so its weight in the filled states can be too high.", "These states are calculated without spin–orbit coupling, which would split In 5p and Te 5p.", "The remaining notes are on the crystal's structure and ground state.", "Without spin–orbit coupling, a narrow gap in r²SCAN+rVV10 of a compound of Sb, Te, Hg or Tl can be too wide as well as too narrow."], "values": {"filled_shells": {"Y 4d": {"electrons_per_atom": 1.9, "centre_eV": null, "lower_mark_eV": null, "upper_mark_eV": -1.2}, "Zn 3d": {"electrons_per_atom": 10.0, "centre_eV": -7.45, "lower_mark_eV": -7.5, "upper_mark_eV": -7.4}, "In 5s": {"electrons_per_atom": 1.9, "centre_eV": -3.52, "lower_mark_eV": -5.6, "upper_mark_eV": -0.7}, "In 5p": {"electrons_per_atom": 1.1, "centre_eV": null, "lower_mark_eV": null, "upper_mark_eV": -1.7}, "Te 5s": {"electrons_per_atom": 1.8, "centre_eV": -11.16, "lower_mark_eV": -11.8, "upper_mark_eV": -8.4}, "Te 5p": {"electrons_per_atom": 4.6, "centre_eV": -2.56, "lower_mark_eV": -4.8, "upper_mark_eV": -1.1}}, "shares_within_0.3_eV_of_the_valence_band_top_percent": {"Te 5p": 62, "In 5s": 27, "Y 4d": 4, "Te 5s": 2, "In 5p": 1, "the rest": 4}, "shares_within_0.3_eV_of_the_conduction_band_bottom_percent": {"Y 4d": 44, "In 5p": 26, "Te 5p": 12, "Te 5s": 1, "In 5s": 1, "the rest": 16}, "shares_of_the_highest_filled_state_percent": {"Te 5p": 68, "In 5s": 25, "Te 5s": 2, "Y 4d": 1, "the rest": 3}, "shares_of_the_lowest_empty_state_percent": {"In 5p": 37, "Y 4d": 31, "Te 5p": 12, "In 5s": 1, "the rest": 19}}, "structure": {"cell": {"a": 4.311, "b": 14.998, "c": 11.442}, "sites": [["Y", "4a", 0, 0, 0], ["Zn", "4c", 0, 0.4653, 0.25], ["In", "4c", 0, 0.7565, 0.25], ["Te", "4c", 0, 0.0761, 0.25], ["Te", "8f", 0, 0.3619, 0.0628]], "relaxed_in": "r²SCAN+rVV10", "starting_structure": "a calculated one from the Open Quantum Materials Database"}, "ground_state": {"method": "r²SCAN+rVV10", "program": "our DFT code", "energy_above_hull_meV_per_atom": 37, "magnetic_order": "none"}, "notes_on_the_results": {"notes": ["Part of Y 4d lies far down, among the s bands, which pull its lower mark down to −9.5 eV, and can pull its centre too, which comes out at −3.14 eV, so neither is given as a value.", "Part of In 5p lies far down, among the s bands, which pull its lower mark down to −11.3 eV, and can pull its centre too, which comes out at −4.52 eV, so neither is given as a value."]}, "run_times": {"this_property": ["Our DFT code, r²SCAN+rVV10 single point with density of states (12 atoms, 108 k-points, 980-point k-mesh for the density of states): 45 s on 16 vCPUs (AMD EPYC)."]}}